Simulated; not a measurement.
{"formula": "Ba2IrAuZn6", "space_group": "Fm-3m", "property": "Mössbauer parameters", "of": {"nucleus": "193Ir"}, "method": {"name": "r²SCAN", "program": "dft", "known_error": "In our tests its isomer shifts missed 7 measured ones by 0.12 mm/s on average, of a range of 2.5, but none was in an alloy."}, "notes": ["The parameters are for atoms at rest. They are calculated with harder PAW data than usual. Velocities are for the γ ray of 73 keV.", "The isomer shift is against Ir metal, from the density at the nucleus by a straight line that is fitted to the measured shifts of 7 sites. So few sites make the known error itself unsure, and five of them are complex ions, which we calculated in salts of our own choice.", "The values leave out spin–orbit coupling."], "structure": {"cell": {"a": 9.814}, "sites": [["Ba", "8c", 0.25, 0.25, 0.25], ["Ir", "4a", 0, 0, 0], ["Au", "4b", 0.5, 0.5, 0.5], ["Zn", "24e", 0.2459, 0, 0]], "relaxed_in": "r²SCAN", "starting_structure": "a calculated one from the Alexandria database"}, "values": {"sites": {"Ir": {"isomer_shift_mm_per_s": 0.49, "quadrupole_splitting_mm_per_s": 0}}}, "ground_state": {"method": "r²SCAN", "program": "dft", "energy_above_hull_meV_per_atom": 57, "magnetic_order": "none"}, "notes_on_the_results": {"notes": ["By Löwdin's projections, Ir's d orbitals hold 8.55 electrons. These counts move charge from anions to cations, so they compare only between sites with like neighbours, and to about 0.03 electron."]}, "run_times": {"this_property": ["r²SCAN single point with electric field gradients (10 atoms, 12×12×12 k-mesh, 800 eV cutoff): 29 s on 16 vCPUs (AMD EPYC).", "r²SCAN single point with electric field gradients (10 atoms, 9×9×9 k-mesh, 800 eV cutoff): 51 s on 4 vCPUs (Intel Xeon).", "r²SCAN single point (10 atoms, 7×7×7 k-mesh): 11 s on 4 vCPUs (Intel Xeon).", "Together these used 12 vCPU-minutes."]}}